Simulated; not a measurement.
{"formula": "Ti3Al", "space_group": "I4/mmm", "property": "magnetic ground state among collinear orders", "method": {"name": "r²SCAN", "program": "dft", "known_error": "On metals with no moment on V to Ni or in an f shell in our tests, it told rightly whether a magnet has a net moment or is an antiferromagnet in 4 of 7, gave moments to 7 of 18 that have no magnetic order, and made weak magnets' moments several times too large. Its competing phases and elements may have used one too. Put on one zero, their energies agreed within 0.13 meV per atom in nine of ten, but about one magnetic run in fifty ended in another state."}, "notes": ["The moments are spins alone, and a site's is that within a sphere whose radius is about 0.4 of its atom's shortest bond.", "A label such as Ti1 counts that element's sites, in the structure's order."], "caution": "Some of these results are doubtful; see the notes after them.", "structure": {"cell": {"a": 3.966, "c": 8.544}, "sites": [["Ti", "2a", 0, 0, 0], ["Ti", "4d", 0, 0.5, 0.25], ["Al", "2b", 0, 0, 0.5]], "relaxed_in": "r²SCAN", "starting_structure": "a calculated one from the Open Quantum Materials Database"}, "values": {"magnetic_order": "antiferromagnetic", "kind_of_order_is_decided_in_this_method": true, "net_moment_μB_per_formula_unit": 0.0, "site_moments_μB": {"Ti1": [0.59, -0.59], "Ti2": [0.47, -0.47]}, "list_of_orders": [{"order": "the ground state's order (spins opposed in half of the Ti2–Ti2 pairs at 2.80 Å and 3/4 of the Ti1–Ti2 pairs at 2.91 Å)", "energy_meV_per_magnetic_atom": -5.5}, {"order": "spins opposed in none of the Ti2–Ti2 pairs at 2.80 Å and all of the Ti1–Ti2 pairs at 2.91 Å (0.4 μB on Ti)", "energy_meV_per_magnetic_atom": 0}, {"order": "no moments", "energy_meV_per_magnetic_atom": 3.7}]}, "ground_state": {"method": "r²SCAN", "program": "dft", "energy_above_hull_meV_per_atom": 26}, "notes_on_the_results": {"notes": ["By their coarse meshes of k-points, the list's energies can be several meV off.", "The crystal lies 26 meV per atom above another structure of this formula, one from the Materials Project in space group P6_3/mmc.", "Spins are opposed in half of the Ti2–Ti2 pairs at 2.80 Å and in 3/4 of the Ti1–Ti2 pairs at 2.91 Å. DFT often gives a metal weak moments that the real one lacks, so this one's may not be real.", "This is the lowest state found from ten collinear starts. The list's distances and energies, per Ti, are from rougher runs with fewer k-points, on the structure relaxed from parallel spins. With the two compared states relaxed and with the full k-points, this state lies 6.0 meV per Ti below the state that parallel spins led to. Some spins of a parallel start turned over by themselves, so there is no relaxed parallel state to compare with.", "In its magnetic order, a distortion strains the crystal by up to 0.7% and shifts atoms by up to 0.01 Å, which is averaged out in the structure that is given."]}}